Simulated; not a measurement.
{"formula": "Cs2MnVBr6", "space_group": "Fm-3m", "property": "relaxed structure and formation energy", "method": {"name": "r²SCAN+U+rVV10 (U = 1.7 eV on Mn and 1 eV on V)", "program": "dft", "known_error": "On oxides and halides with a U in our tests, it missed measured formation enthalpies by 0.03 eV per atom and volumes by 2% on average. Its competing phases and elements may have used any of our builds. Put on one zero, their energies agreed within 0.13 meV per atom in nine of ten, but about one magnetic run in fifty ended in another state."}, "notes": ["A learned potential took the relaxation's first steps, and DFT finished it. No distortion of lower symmetry was looked for, except any that an order of spins or orbitals brings, so the crystal may be unstable against one.", "The hull is built from a list of measured and predicted phases of these elements, in the same method. Most of those were relaxed by a learned potential and then loosely by DFT, which in a few left the potential's cell as it was.", "The energies of the metals with a U, and of O₂, F₂ and Cl₂, each have a shift that is fitted to measured formation enthalpies.", "The formation energy is relative to bcc Cs, Mn's fitted energy, V's fitted energy and solid Br₂.", "Our list of phases has no other structure of this formula, so none was compared.", "In our tests on five chlorides and bromides, the gap in r²SCAN with a U was up to 1.5 eV too narrow.", "r²SCAN+U+rVV10 can choose the wrong magnetic order, or give one to a crystal that really has none."], "structure": {"cell": {"a": 10.689}, "sites": [["Cs", "8c", 0.25, 0.25, 0.25], ["Mn", "4a", 0, 0, 0], ["V", "4b", 0.5, 0.5, 0.5], ["Br", "24e", 0.2509, 0, 0]], "relaxed_in": "r²SCAN+U+rVV10 (U = 1.7 eV on Mn and 1 eV on V)", "before_relaxation": {"source": "a calculated one from the Alexandria database", "space_group": "Fm-3m", "cell": {"a": 10.786}, "sites": [["Cs", "8c", 0.25, 0.25, 0.25], ["Mn", "4a", 0, 0, 0], ["V", "4b", 0.5, 0.5, 0.5], ["Br", "24e", 0.252, 0, 0]]}}, "values": {"formation_energy_eV_per_atom": -1.583, "energy_above_hull_meV_per_atom": 47, "band_gap_eV": 2.15, "gap_is_direct": true, "least_direct_gap_eV": 2.15, "density_g_per_cm3": 4.63, "volume_Å3_per_atom": 30.54, "magnetic_order": "ferromagnetic", "kind_of_order_is_decided_in_this_method": true, "net_moment_μB_per_formula_unit": 8.0, "dimensions_of_bonding": 3, "is_polar": false, "nearest_neighbours_Å": {"V–Br": 2.66, "Mn–Br": 2.68, "Cs–Br": 3.78}, "neighbours": {"Cs": "12 Br at 3.78 Å [CsBr₁₂ cuboctahedron]", "Mn": "6 Br at 2.68 Å [MnBr₆ octahedron]", "V": "6 Br at 2.66 Å [VBr₆ octahedron]", "Br": "1 V at 2.66 Å, 1 Mn at 2.68 Å (V–Br–Mn 180°) and 4 Cs at 3.78 Å"}, "lowest_mixture_of_other_formulas": [{"formula": "CsMnBr3", "space_group": "P6_3/mmc", "share_of_atoms": 0.5, "formation_energy_eV_per_atom": -1.643, "structure_is_from": "the Materials Project"}, {"formula": "CsVBr3", "space_group": "P6_3/mmc", "share_of_atoms": 0.5, "formation_energy_eV_per_atom": -1.617, "structure_is_from": "the Materials Project"}], "energy_above_that_mixture_meV_per_atom": 47}, "notes_on_the_results": {"notes": ["Through its 6 Br, Mn shares corners with 6 V. Through its 6 Br, V shares corners with 6 Mn. That count leaves out Cs.", "Occupations of the d shells' natural orbitals, out of 1 for each spin, with U = 1.7 eV on Mn and 1 eV on V: Mn, majority 1.00 × 3, 0.99 × 2 and minority 0.09 × 2, 0.03 × 3; V, majority 0.99 × 3, 0.16 × 2 and minority 0.11 × 2, 0.03 × 3.", "The band gap is direct, at X. Both edges of the gap belong to the majority spin."]}, "run_times": {"relaxation_and_ground_state": ["The learned potential PET-OMat, first guess at the structure, which DFT may not use (10 atoms): 7 s on 4 vCPUs (Intel Xeon).", "r²SCAN+U+rVV10 single point, 9 runs (spin-polarised): from 7 s (10 atoms, 3×3×3 k-mesh, light settings) to 27 s (20 atoms, 16 k-points, light settings) on 4 vCPUs (Intel Xeon), summing to 2.5 min.", "r²SCAN+U+rVV10 single point, 3 runs (spin-polarised): from 21 s (20 atoms, 64 k-points) to 31 s (40 atoms, 32 k-points) on 16 vCPUs (Intel Xeon), summing to 74 s.", "r²SCAN+U+rVV10 relaxation (10 atoms, 3×3×3 k-mesh, spin-polarised, 3 steps): 15 s on 4 vCPUs (Intel Xeon).", "r²SCAN+U+rVV10 single point with band energies (10 atoms, 128 k-points, bands at 20 k-points, spin-polarised): 4 s on 16 vCPUs (AMD EPYC).", "r²SCAN+U+rVV10 single point with band energies (10 atoms, 128 k-points, bands at 3 k-points, spin-polarised): 21 s on 4 vCPUs (Intel Xeon).", "Together these used 34 vCPU-minutes."]}}